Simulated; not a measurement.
{"series": "exchange with a surface group, as the crystal changes (reaction: H₂(g) + C₂H₅* → H* + C₂H₆(g); face: (10-10); cover of the other sites: none; other atom's group: H)", "what_changes": "the crystal", "about": "These values are gathered from the members' own records, and the series may have further members that aren't given here. A pair of members is compared in the methods that have both. The methods disagree on it if two put it in opposite orders, each by more than any stated margin, and it's otherwise too close to tell if one is within that margin. Signs are counted likewise. A percentage is null where the mean size is within the margin. Agreement between methods doesn't show that they're right.", "quantities": [{"quantity": "the barrier from the lowest earlier minimum on the surface to the saddle, in eV", "methods_and_checks": ["Plane-wave PAW DFT on slabs in the DFT code, with no zero-point terms. A learned potential proposed the structures, r²SCAN+rVV10 converged them, and any other method is a single point on those. This sort of step hasn't been checked against measurements. Where 17 of our saddles' energies from the gas were set against experiments, mostly for small molecules on silicon and metals, r²SCAN+rVV10 was off by 0.38 eV on average (70% of their mean size), and too low in 16. On the same structures the error was 0.30 eV (55%) in rev-vdW-DF2, 0.28 eV (51%) in RPBE. RPBE has no dispersion term, so can put a state that dispersion binds, as it does a large adsorbed molecule, far too high. The methods' agreement is therefore also counted without it."], "members": [{"member": "AlN, at a surface Al atom", "r²SCAN+rVV10": 0.86, "HSE06-D3(BJ)": 0.93, "rev-vdW-DF2": 0.84, "RPBE": 0.8, "ωB97M-V": 1.12}, {"member": "GaN, at a surface Ga atom", "r²SCAN+rVV10": 1.15, "HSE06-D3(BJ)": 1.2, "rev-vdW-DF2": 1.16, "RPBE": 1.17, "ωB97M-V": 1.44}, {"member": "InN, at a surface In atom", "r²SCAN+rVV10": 1.09, "HSE06-D3(BJ)": 1.16, "rev-vdW-DF2": 1.1, "RPBE": 1.09}], "agreement": {"margin": 0.03, "all methods but RPBE": {"on_each_member's_sign": {"agree": 3, "disagree": 0}, "on_each_pair's_order": {"agree": 3, "disagree": 0}}, "all methods": {"on_each_member's_sign": {"agree": 3, "disagree": 0}, "on_each_pair's_order": {"agree": 3, "disagree": 0}}, "HSE06-D3(BJ) against r²SCAN+rVV10": {"on_each_member's_sign": {"agree": 3, "disagree": 0}, "on_each_pair's_order": {"agree": 3, "disagree": 0}, "mean_difference": 0.0633, "mean_absolute_difference_as_percent_of_the_mean_size": 6.1, "mean_absolute_difference_in_changes_between_members_as_percent_of_their_mean_size": 6.9}, "rev-vdW-DF2 against r²SCAN+rVV10": {"on_each_member's_sign": {"agree": 3, "disagree": 0}, "on_each_pair's_order": {"agree": 3, "disagree": 0}, "mean_difference": 0.0, "mean_absolute_difference_as_percent_of_the_mean_size": 1.3, "mean_absolute_difference_in_changes_between_members_as_percent_of_their_mean_size": 10.3}, "ωB97M-V against r²SCAN+rVV10": {"on_each_member's_sign": {"agree": 2, "disagree": 0}, "on_each_pair's_order": {"agree": 1, "disagree": 0}, "mean_difference": 0.275, "mean_absolute_difference_as_percent_of_the_mean_size": 27.4, "mean_absolute_difference_in_changes_between_members_as_percent_of_their_mean_size": 10.3}, "RPBE against r²SCAN+rVV10": {"on_each_member's_sign": {"agree": 3, "disagree": 0}, "on_each_pair's_order": {"agree": 3, "disagree": 0}, "mean_difference": -0.0133, "mean_absolute_difference_as_percent_of_the_mean_size": 2.6, "mean_absolute_difference_in_changes_between_members_as_percent_of_their_mean_size": 27.6}}}, {"quantity": "the largest rise on the whole way from the reactants to the products, any desorption included, in eV", "methods_and_checks": ["Plane-wave PAW DFT on slabs in the DFT code, with no zero-point terms. A learned potential proposed the structures, r²SCAN+rVV10 converged them, and any other method is a single point on those. This sort of step hasn't been checked against measurements. Where 17 of our saddles' energies from the gas were set against experiments, mostly for small molecules on silicon and metals, r²SCAN+rVV10 was off by 0.38 eV on average (70% of their mean size), and too low in 16. On the same structures the error was 0.30 eV (55%) in rev-vdW-DF2, 0.28 eV (51%) in RPBE. RPBE has no dispersion term, so can put a state that dispersion binds, as it does a large adsorbed molecule, far too high. The methods' agreement is therefore also counted without it."], "members": [{"member": "AlN, at a surface Al atom", "r²SCAN+rVV10": 0.86, "HSE06-D3(BJ)": 0.93, "rev-vdW-DF2": 0.84, "RPBE": 0.8, "ωB97M-V": 1.12}, {"member": "GaN, at a surface Ga atom", "r²SCAN+rVV10": 1.15, "HSE06-D3(BJ)": 1.2, "rev-vdW-DF2": 1.16, "RPBE": 1.22, "ωB97M-V": 1.44}, {"member": "InN, at a surface In atom", "r²SCAN+rVV10": 1.09, "HSE06-D3(BJ)": 1.16, "rev-vdW-DF2": 1.1, "RPBE": 1.13}], "agreement": {"margin": 0.03, "all methods but RPBE": {"on_each_member's_sign": {"agree": 3, "disagree": 0}, "on_each_pair's_order": {"agree": 3, "disagree": 0}}, "all methods": {"on_each_member's_sign": {"agree": 3, "disagree": 0}, "on_each_pair's_order": {"agree": 3, "disagree": 0}}, "HSE06-D3(BJ) against r²SCAN+rVV10": {"on_each_member's_sign": {"agree": 3, "disagree": 0}, "on_each_pair's_order": {"agree": 3, "disagree": 0}, "mean_difference": 0.0633, "mean_absolute_difference_as_percent_of_the_mean_size": 6.1, "mean_absolute_difference_in_changes_between_members_as_percent_of_their_mean_size": 6.9}, "rev-vdW-DF2 against r²SCAN+rVV10": {"on_each_member's_sign": {"agree": 3, "disagree": 0}, "on_each_pair's_order": {"agree": 3, "disagree": 0}, "mean_difference": 0.0, "mean_absolute_difference_as_percent_of_the_mean_size": 1.3, "mean_absolute_difference_in_changes_between_members_as_percent_of_their_mean_size": 10.3}, "ωB97M-V against r²SCAN+rVV10": {"on_each_member's_sign": {"agree": 2, "disagree": 0}, "on_each_pair's_order": {"agree": 1, "disagree": 0}, "mean_difference": 0.275, "mean_absolute_difference_as_percent_of_the_mean_size": 27.4, "mean_absolute_difference_in_changes_between_members_as_percent_of_their_mean_size": 10.3}, "RPBE against r²SCAN+rVV10": {"on_each_member's_sign": {"agree": 3, "disagree": 0}, "on_each_pair's_order": {"agree": 3, "disagree": 0}, "mean_difference": 0.0167, "mean_absolute_difference_as_percent_of_the_mean_size": 5.5, "mean_absolute_difference_in_changes_between_members_as_percent_of_their_mean_size": 44.8}}}, {"quantity": "the saddle's energy from the gas, in eV", "methods_and_checks": ["Plane-wave PAW DFT on slabs in the DFT code, with no zero-point terms. A learned potential proposed the structures, r²SCAN+rVV10 converged them, and any other method is a single point on those. This sort of step hasn't been checked against measurements. Where 17 of our saddles' energies from the gas were set against experiments, mostly for small molecules on silicon and metals, r²SCAN+rVV10 was off by 0.38 eV on average (70% of their mean size), and too low in 16. On the same structures the error was 0.30 eV (55%) in rev-vdW-DF2, 0.28 eV (51%) in RPBE. RPBE has no dispersion term, so can put a state that dispersion binds, as it does a large adsorbed molecule, far too high. The methods' agreement is therefore also counted without it."], "members": [{"member": "AlN, at a surface Al atom", "r²SCAN+rVV10": 0.58, "HSE06-D3(BJ)": 0.6, "rev-vdW-DF2": 0.62, "RPBE": 0.74, "ωB97M-V": 0.83}, {"member": "GaN, at a surface Ga atom", "r²SCAN+rVV10": 0.99, "HSE06-D3(BJ)": 1.01, "rev-vdW-DF2": 1.05, "RPBE": 1.22, "ωB97M-V": 1.26}, {"member": "InN, at a surface In atom", "r²SCAN+rVV10": 0.93, "HSE06-D3(BJ)": 0.98, "rev-vdW-DF2": 1.0, "RPBE": 1.13}], "agreement": {"margin": 0.03, "all methods but RPBE": {"on_each_member's_sign": {"agree": 3, "disagree": 0}, "on_each_pair's_order": {"agree": 2, "disagree": 0, "too_close_to_tell": 1}}, "all methods": {"on_each_member's_sign": {"agree": 3, "disagree": 0}, "on_each_pair's_order": {"agree": 2, "disagree": 0, "too_close_to_tell": 1}}, "HSE06-D3(BJ) against r²SCAN+rVV10": {"on_each_member's_sign": {"agree": 3, "disagree": 0}, "on_each_pair's_order": {"agree": 2, "disagree": 0, "too_close_to_tell": 1}, "mean_difference": 0.03, "mean_absolute_difference_as_percent_of_the_mean_size": 3.6, "mean_absolute_difference_in_changes_between_members_as_percent_of_their_mean_size": 7.3}, "rev-vdW-DF2 against r²SCAN+rVV10": {"on_each_member's_sign": {"agree": 3, "disagree": 0}, "on_each_pair's_order": {"agree": 3, "disagree": 0}, "mean_difference": 0.0567, "mean_absolute_difference_as_percent_of_the_mean_size": 6.8, "mean_absolute_difference_in_changes_between_members_as_percent_of_their_mean_size": 7.3}, "ωB97M-V against r²SCAN+rVV10": {"on_each_member's_sign": {"agree": 2, "disagree": 0}, "on_each_pair's_order": {"agree": 1, "disagree": 0}, "mean_difference": 0.26, "mean_absolute_difference_as_percent_of_the_mean_size": 33.1, "mean_absolute_difference_in_changes_between_members_as_percent_of_their_mean_size": 4.9}, "RPBE against r²SCAN+rVV10": {"on_each_member's_sign": {"agree": 3, "disagree": 0}, "on_each_pair's_order": {"agree": 3, "disagree": 0}, "mean_difference": 0.197, "mean_absolute_difference_as_percent_of_the_mean_size": 23.6, "mean_absolute_difference_in_changes_between_members_as_percent_of_their_mean_size": 17.1}}}, {"quantity": "the adsorption energy, in eV", "methods_and_checks": ["Plane-wave PAW DFT on slabs in the DFT code, with no zero-point terms. A learned potential proposed the structures, r²SCAN+rVV10 converged them, and any other method is a single point on those. This sort of step hasn't been checked against measurements. Where 17 of our saddles' energies from the gas were set against experiments, mostly for small molecules on silicon and metals, r²SCAN+rVV10 was off by 0.38 eV on average (70% of their mean size), and too low in 16. On the same structures the error was 0.30 eV (55%) in rev-vdW-DF2, 0.28 eV (51%) in RPBE. RPBE has no dispersion term, so can put a state that dispersion binds, as it does a large adsorbed molecule, far too high. The methods' agreement is therefore also counted without it."], "members": [{"member": "AlN, at a surface Al atom", "r²SCAN+rVV10": -0.29, "HSE06-D3(BJ)": -0.32, "rev-vdW-DF2": -0.22, "RPBE": -0.05, "ωB97M-V": -0.28}, {"member": "GaN, at a surface Ga atom", "r²SCAN+rVV10": -0.16, "HSE06-D3(BJ)": -0.19, "rev-vdW-DF2": -0.11, "RPBE": 0.05, "ωB97M-V": -0.18}, {"member": "InN, at a surface In atom", "r²SCAN+rVV10": -0.15, "HSE06-D3(BJ)": -0.18, "rev-vdW-DF2": -0.1, "RPBE": 0.04}], "agreement": {"margin": 0.03, "all methods but RPBE": {"on_each_member's_sign": {"agree": 3, "disagree": 0}, "on_each_pair's_order": {"agree": 2, "disagree": 0, "too_close_to_tell": 1}}, "all methods": {"on_each_member's_sign": {"agree": 1, "disagree": 2}, "on_each_pair's_order": {"agree": 2, "disagree": 0, "too_close_to_tell": 1}}, "HSE06-D3(BJ) against r²SCAN+rVV10": {"on_each_member's_sign": {"agree": 3, "disagree": 0}, "on_each_pair's_order": {"agree": 2, "disagree": 0, "too_close_to_tell": 1}, "mean_difference": -0.03, "mean_absolute_difference_as_percent_of_the_mean_size": 15.0, "mean_absolute_difference_in_changes_between_members_as_percent_of_their_mean_size": 0.0}, "rev-vdW-DF2 against r²SCAN+rVV10": {"on_each_member's_sign": {"agree": 3, "disagree": 0}, "on_each_pair's_order": {"agree": 2, "disagree": 0, "too_close_to_tell": 1}, "mean_difference": 0.0567, "mean_absolute_difference_as_percent_of_the_mean_size": 28.3, "mean_absolute_difference_in_changes_between_members_as_percent_of_their_mean_size": 14.3}, "ωB97M-V against r²SCAN+rVV10": {"on_each_member's_sign": {"agree": 2, "disagree": 0}, "on_each_pair's_order": {"agree": 1, "disagree": 0}, "mean_difference": -0.005, "mean_absolute_difference_as_percent_of_the_mean_size": 6.7, "mean_absolute_difference_in_changes_between_members_as_percent_of_their_mean_size": 23.1}, "RPBE against r²SCAN+rVV10": {"on_each_member's_sign": {"agree": 1, "disagree": 2}, "on_each_pair's_order": {"agree": 2, "disagree": 0, "too_close_to_tell": 1}, "mean_difference": 0.213, "mean_absolute_difference_as_percent_of_the_mean_size": 106.7, "mean_absolute_difference_in_changes_between_members_as_percent_of_their_mean_size": 35.7}}}, {"quantity": "the reaction energy, in eV", "methods_and_checks": ["Plane-wave PAW DFT on slabs in the DFT code, with no zero-point terms. A learned potential proposed the structures, r²SCAN+rVV10 converged them, and any other method is a single point on those. This sort of step hasn't been checked against measurements. Where 17 of our saddles' energies from the gas were set against experiments, mostly for small molecules on silicon and metals, r²SCAN+rVV10 was off by 0.38 eV on average (70% of their mean size), and too low in 16. On the same structures the error was 0.30 eV (55%) in rev-vdW-DF2, 0.28 eV (51%) in RPBE. RPBE has no dispersion term, so can put a state that dispersion binds, as it does a large adsorbed molecule, far too high. The methods' agreement is therefore also counted without it."], "members": [{"member": "AlN, at a surface Al atom", "r²SCAN+rVV10": -0.1, "HSE06-D3(BJ)": -0.07, "rev-vdW-DF2": -0.11, "RPBE": -0.56, "ωB97M-V": -0.08}, {"member": "GaN, at a surface Ga atom", "r²SCAN+rVV10": -0.19, "HSE06-D3(BJ)": -0.18, "rev-vdW-DF2": -0.19, "RPBE": -0.62, "ωB97M-V": -0.18}, {"member": "InN, at a surface In atom", "r²SCAN+rVV10": -0.29, "HSE06-D3(BJ)": -0.3, "rev-vdW-DF2": -0.28, "RPBE": -0.66}], "agreement": {"margin": 0.03, "all methods but RPBE": {"on_each_member's_sign": {"agree": 3, "disagree": 0}, "on_each_pair's_order": {"agree": 3, "disagree": 0}}, "all methods": {"on_each_member's_sign": {"agree": 3, "disagree": 0}, "on_each_pair's_order": {"agree": 3, "disagree": 0}}, "HSE06-D3(BJ) against r²SCAN+rVV10": {"on_each_member's_sign": {"agree": 3, "disagree": 0}, "on_each_pair's_order": {"agree": 3, "disagree": 0}, "mean_difference": 0.01, "mean_absolute_difference_as_percent_of_the_mean_size": 8.6, "mean_absolute_difference_in_changes_between_members_as_percent_of_their_mean_size": 21.1}, "rev-vdW-DF2 against r²SCAN+rVV10": {"on_each_member's_sign": {"agree": 3, "disagree": 0}, "on_each_pair's_order": {"agree": 3, "disagree": 0}, "mean_difference": 0.0, "mean_absolute_difference_as_percent_of_the_mean_size": 3.4, "mean_absolute_difference_in_changes_between_members_as_percent_of_their_mean_size": 10.5}, "ωB97M-V against r²SCAN+rVV10": {"on_each_member's_sign": {"agree": 2, "disagree": 0}, "on_each_pair's_order": {"agree": 1, "disagree": 0}, "mean_difference": 0.015, "mean_absolute_difference_as_percent_of_the_mean_size": 10.3, "mean_absolute_difference_in_changes_between_members_as_percent_of_their_mean_size": 11.1}, "RPBE against r²SCAN+rVV10": {"on_each_member's_sign": {"agree": 3, "disagree": 0}, "on_each_pair's_order": {"agree": 3, "disagree": 0}, "mean_difference": -0.42, "mean_absolute_difference_as_percent_of_the_mean_size": 217.2, "mean_absolute_difference_in_changes_between_members_as_percent_of_their_mean_size": 47.4}}}]}